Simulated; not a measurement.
{"formula": "HfRhIrAl", "space_group": "I-4m2", "property": "relaxed structure and formation energy", "method": {"name": "r²SCAN", "program": "dft", "known_error": "On alloys and other crystals with few anions or none in our tests, it missed measured formation enthalpies by 0.05 eV per atom and volumes by 1.5% on average. Its competing phases and elements may have used any of our builds. Put on one zero, their energies agreed within 0.13 meV per atom in nine of ten, but about one magnetic run in fifty ended in another state."}, "notes": ["A learned potential took the relaxation's first steps, and DFT finished it. No distortion of lower symmetry was looked for, except any that an order of spins or orbitals brings, so the crystal may be unstable against one.", "The values with spin–orbit coupling rest on a further run, with no atom moved. All the others leave it out.", "The hull is built from a list of measured and predicted phases of these elements, in the same method. Most of those were relaxed by a learned potential and then loosely by DFT, which in a few left the potential's cell as it was.", "In our tests the cohesive energies of 22 transition metals missed by 0.4 eV per atom on average, and a compound carries its elements' errors in proportion.", "The states at the Fermi level are averaged over about 0.1 eV.", "The formation energy is relative to hcp Hf, fcc Rh, fcc Ir and fcc Al.", "Our list of phases has no other structure of this formula, so none was compared."], "values": {"formation_energy_eV_per_atom": -1.093, "energy_above_hull_meV_per_atom": 17, "cohesive_energy_eV_per_atom": 6.72, "band_gap_eV": 0.0, "states_at_fermi_level_per_eV_per_atom": 0.21, "unenhanced_sommerfeld_coefficient_mJ_per_K2_per_mol_of_atoms": 0.49, "density_g_per_cm3": 13.46, "volume_Å3_per_atom": 15.44, "magnetic_order": "none", "formation_energy_with_spin_orbit_eV_per_atom": -1.089, "band_gap_with_spin_orbit_eV": 0.0, "states_at_fermi_level_with_spin_orbit_per_eV_per_atom": 0.22, "dimensions_of_bonding": 3, "is_polar": false, "nearest_neighbours_Å": {"Hf–Ir": 2.73, "Hf–Rh": 2.73, "Rh–Al": 2.73}, "neighbours": {"Hf": "4 Rh at 2.73 Å, 4 Ir at 2.73 Å and 4 Al at 3.00 Å", "Rh": "4 Hf at 2.73 Å, 4 Al at 2.73 Å and 4 Ir at 3.00 Å", "Ir": "4 Hf at 2.73 Å, 4 Al at 2.73 Å and 4 Rh at 3.00 Å", "Al": "4 Rh at 2.73 Å, 4 Ir at 2.73 Å and 4 Hf at 3.00 Å"}, "lowest_mixture_of_other_formulas": [{"formula": "RhAl", "space_group": "Pm-3m", "share_of_atoms": 0.5, "formation_energy_eV_per_atom": -1.167, "structure_is_from": "the Materials Project"}, {"formula": "HfIr", "space_group": "Cmcm", "share_of_atoms": 0.5, "formation_energy_eV_per_atom": -1.053, "structure_is_by_analogy": true}], "energy_above_that_mixture_meV_per_atom": 17}, "structure": {"cell": {"a": 4.245, "c": 6.854}, "sites": [["Hf", "2a", 0, 0, 0], ["Rh", "2c", 0, 0.5, 0.25], ["Ir", "2d", 0, 0.5, 0.75], ["Al", "2b", 0, 0, 0.5]], "relaxed_in": "r²SCAN", "before_relaxation": {"source": "a calculated one from the Open Quantum Materials Database", "space_group": "I-4m2", "cell": {"a": 4.267, "c": 6.908}, "sites": [["Hf", "2a", 0, 0, 0], ["Rh", "2c", 0, 0.5, 0.25], ["Ir", "2d", 0, 0.5, 0.75], ["Al", "2b", 0, 0, 0.5]]}}, "notes_on_the_results": {"notes": ["No lower state came from starting with parallel spins."]}, "run_times": {"relaxation_and_ground_state": ["The learned potential PET-MAD, first guess at the structure, which DFT may not use (4 atoms): 10 s on 4 vCPUs (Intel Xeon).", "r²SCAN single point, 4 runs (4 atoms): from 6 s (8×8×8 k-mesh, light settings) to 10 s (8×8×8 k-mesh, spin-polarised, light settings) on 4 vCPUs (AMD EPYC), summing to 32 s.", "r²SCAN relaxation (4 atoms, 600 k-points, 5 steps): 9 s on 4 vCPUs (AMD EPYC).", "r²SCAN relaxation (4 atoms, 3,456 k-points, 5 steps): 15 s on 16 vCPUs (AMD EPYC).", "r²SCAN single point with band energies (4 atoms, 9×9×9 k-mesh, bands at 301 k-points): 13 s on 4 vCPUs (AMD EPYC).", "r²SCAN single point with density of states (4 atoms, 14×14×14 k-mesh): 18 s on 4 vCPUs (AMD EPYC).", "r²SCAN+SOC single point with density of states (4 atoms, 14×14×14 k-mesh): 24 s on 16 vCPUs (AMD EPYC).", "Together these used 16 vCPU-minutes."]}}